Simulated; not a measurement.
{"formula": "Rb2Pt(CN)4", "space_group": "Imma", "property": "point defect", "of": {"defect": "S on N's site", "site": ["N", "8g", 0.25, 0.5315, 0.25]}, "method": {"name": "HSE06 supercell at one k-point, with the atoms held where r²SCAN left them after a search in PBEsol, and corrected for its size", "program": "VASP 6.6.1, with our DFT code for the band gap and the permittivities, and pydefect 0.10.1 for the correction"}, "notes": ["Charges from +1 to −1 were calculated, in a supercell of 66 atoms whose images lie 11.2 Å apart. There, at one mean-value k-point, away from Γ, VASP relaxed eleven defect structures with PBEsol, and then, with r²SCAN, the best at each charge that the defect held. A relaxation stops, often at its first step in the second functional, once it is predicted to gain under 4 meV more in the first or 8 meV in the second, and that gain is counted. One that runs out of steps may have up to 50 meV left. The size correction (after Kumagai and Oba) uses a static permittivity of 4.6 to 5.6 by axis. Of two sites it is on the one that is lowest at a charge of +1, by 0.01 eV in PBEsol. Its other charges were started only there, and on another site its levels may differ.", "Only the nearest neighbours are listed, so longer bonds may be left out.", "In such a compound of Pt, HSE06's gap may be too wide as well as too narrow, and the levels' depths err with it.", "The remaining notes are on the crystal's structure and ground state.", "The gap in r²SCAN is typically 20 to 30% too narrow, by our tests.", "With spin–orbit coupling a gap in r²SCAN is usually too narrow, so it needn't be nearer the real one than the gap without."], "structure": {"cell": {"a": 7.435, "b": 11.167, "c": 11.184}, "sites": [["Rb", "4a", 0, 0, 0], ["Rb", "4e", 0, 0.25, 0.7221], ["Pt", "4c", 0.25, 0.25, 0.25], ["C", "8g", 0.25, 0.0727, 0.25], ["C", "8i", 0.2373, 0.25, 0.0733], ["N", "8g", 0.25, 0.5315, 0.25], ["N", "8i", 0.2206, 0.25, 0.9699]], "relaxed_in": "r²SCAN", "starting_structure": "a measured one from the Crystallography Open Database"}, "values": {"host_band_gap_eV": 3.48, "stable_charges": [1, 0], "transition_levels": [{"charges": "+1/0", "above_valence_band_eV": 2.08, "below_conduction_band_eV": 1.4}]}, "ground_state": {"method": "r²SCAN", "program": "our DFT code", "energy_above_hull_meV_per_atom": 0, "magnetic_order": "none"}, "notes_on_the_results": {"notes": ["VASP then ran HSE06 on three of the defect's structures and on the perfect cell, with the atoms held. Those are the states that were stable in r²SCAN or might become so, and the hybrid hasn't tested any other charge. The valence-band top is the perfect cell's highest level, moved by r²SCAN's step from its k-point to the true top, and the gap of 3.5 eV is HSE06's by our DFT code. These values leave out spin–orbit coupling, which narrows the ground state's gap by 0.19 eV.", "As the Fermi level rises through the gap, the defect's charge goes from +1 to 0. (+1/0) lies 2.08 eV above the valence-band top and 1.40 eV below the conduction-band bottom. No negative state was found to be stable in the gap (though the crossing (0/−1) lies only 0.26 eV inside the conduction band).", "Counting from the valence-band top, the study from r²SCAN's energies, in the same gap, has (+1/0) at 2.01 eV.", "At a charge of +1, it has 1 C at 1.51 Å, where N had 1 C at 1.16 Å. At a charge of 0, with one unpaired electron and 47% of the atoms' spin on one C, it has 1 C at 1.55 Å, where N had 1 C at 1.16 Å."], "on_the_method": {"known_error": "Twenty donors' levels were 0.13 eV from measured ones on average, but the eight deeper than 0.1 eV were 0.3 off and the worst 1.2."}}, "run_times": {"this_property": ["Our DFT code, HSE06 single point with band energies (22 atoms, 3×3×3 k-mesh, bands at 1 k-point): 1.8 min on 16 vCPUs (AMD EPYC).", "Our DFT code, r²SCAN single point with band energies (22 atoms, 45 k-points, bands at 4 k-points): 14 s on 4 vCPUs (AMD EPYC).", "Our DFT code, r²SCAN DFPT Γ-point phonons, permittivity and Born charges with their ground state (22 atoms, 32 k-points, further k-points of its own for the field's response): 7 s on one H100 GPU.", "pydefect, finite-size charge corrections, 12 runs: 2 to 3 s each on 4 vCPUs (AMD EPYC), summing to 25 s.", "Its runs, timed or not, include those on the perfect crystal, and the semilocal search for the defect's structures."]}}